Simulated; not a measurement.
{"material": "SiH on Cu₂WS₄", "family": "stacked monolayers of unlike semiconductors", "design": {"first": "Cu2WS4", "second": "SiH"}, "what": "The band offsets of one monolayer on another. The barrier for an electron is the second sheet's conduction edge less the first's, and for a hole the first's valence edge less the second's. Where a sheet's two faces are of different elements, the one named last faces the other sheet. A polar sheet's free structure may be given either way up. No sheet's stability was tested. Structures are Cartesian, in Å.", "method": "Each free sheet is relaxed in r²SCAN+rVV10 within its structure type, after a rough relaxation in PBEsol. Its band edges against the vacuum are HSE06's, with r²SCAN's shift by spin–orbit coupling. A slightly strained common cell, relaxed in r²SCAN+rVV10, adds the dipole that joining makes. It stands for a twisted or incommensurate stack, on which the spacing and binding depend. The sheets' mixing of states and screening of each other are left out, as are excitons, and an alloy is one ordered cell. All is in VASP, without spin polarisation.", "check_against_measurements": {"summary": "No barrier for electrons was scored against a measurement in this family. Five between dichalcogenides of Mo, W or Pt were missed by 0.07 eV on average (Baranowski 2017, Li 2021, Catanzaro 2023, Zhao 2024, Zhang 2025). The one that was found for another sheet, from MoS₂ into BN, is converted from two measurements for holes that disagree (Xing 2020, Huberich 2026), and the calculation is 1.3 eV under their mean. The barrier for holes failed its check, mostly through doubtful measurements that it missed by up to 2.8 eV, as from WSe₂ into SnS₂ (Zribi 2019). It was 0.4 to 0.5 eV too small into BN from three dichalcogenides (Ulstrup 2019, Sushko 2020, Magorrian 2022), and 0.4 too large from MoSe₂ into PbI₂ (Xiao 2020). From WS₂ into GaS it is 0.97 eV, against 0.58 for stoichiometric GaS and 0.92 for a sulphur-poor film (Lu 2021). The least change below is a guess from those misses. No binding energy was checked.", "properties": {"barrier for electrons": {"bar": "unchecked", "least_change_taken_as_resolved": "0.6 eV"}}, "failed": {"barrier for holes": "an error in a change of 1.12 eV, against a bar of 0.35 and 1.07 for predicting no change, mostly through three doubtful measurements among nine"}}, "first": {"name": "Cu2WS4", "formula": "Cu2WS4", "structure_type": "tetrahedra that share edges", "edges_against_the_facing_vacuum_eV": {"r2SCAN": {"valence": -5.864, "conduction": -4.085}, "HSE06": {"valence": -6.38, "conduction": -3.859}, "HSE06_with_spin_orbit_shift": {"valence": -6.376, "conduction": -3.891}}, "edges_in_this_cell's_zone": ["0.82 Å⁻¹ from Γ", "0.06 Å⁻¹ from Γ"], "gap_eV": 2.485, "least_direct_gap_eV": 2.894, "vacuum_rise_from_far_to_facing_side_eV": 0.0, "before_relaxing": {"symbols": ["Cu", "S", "S", "W", "S", "S", "Cu"], "cell": [[5.444, 0.0, 0.0], [0.0, 5.444, 0.0], [0.0, 0.0, 16.394408]], "positions": [[2.722, 0.0, 8.197204], [1.296216, 1.296216, 7.0], [4.147784, 1.296216, 9.394408], [0.0, 0.0, 8.197204], [1.296216, 4.147784, 9.394408], [4.147784, 4.147784, 7.0], [0.0, 2.722, 8.197204]]}, "relaxed": {"symbols": ["Cu", "S", "S", "W", "S", "S", "Cu"], "cell": [[5.394878, 0.0, 0.0], [0.0, 5.394878, 0.0], [0.0, 0.0, 16.58232]], "positions": [[2.697439, 0.0, 8.29116], [1.288428, 1.288428, 7.0], [4.10645, 1.288428, 9.58232], [0.0, 0.0, 8.29116], [1.288428, 4.10645, 9.58232], [4.10645, 4.10645, 7.0], [0.0, 2.697439, 8.29116]]}}, "second": {"name": "SiH", "formula": "SiH", "structure_type": "a honeycomb capped on both sides", "edges_against_the_facing_vacuum_eV": {"r2SCAN": {"valence": -5.288, "conduction": -2.831}, "HSE06": {"valence": -5.566, "conduction": -2.642}, "HSE06_with_spin_orbit_shift": {"valence": -5.55, "conduction": -2.643}}, "edges_in_this_cell's_zone": ["Γ", "M"], "gap_eV": 2.907, "least_direct_gap_eV": 3.195, "vacuum_rise_from_far_to_facing_side_eV": -0.0, "before_relaxing": {"symbols": ["H", "Si", "Si", "H"], "cell": [[3.7074, 0.0, 0.0], [-1.8537, 3.210703, 0.0], [0.0, 0.0, 17.428893]], "positions": [[0.0, 0.0, 7.0], [0.0, 0.0, 8.42], [-0.0, 2.140468, 9.008893], [-0.0, 2.140468, 10.428893]]}, "relaxed": {"symbols": ["H", "Si", "Si", "H"], "cell": [[3.856507, 0.0, 0.0], [-1.928253, 3.339833, 0.0], [0.0, 0.0, 17.708693]], "positions": [[0.0, 0.0, 7.0], [0.0, 0.0, 8.491607], [0.0, 2.226555, 9.217086], [0.0, 2.226555, 10.708693]]}}, "alignment": "type II, with electrons in Cu₂WS₄ and holes in SiH, 1.66 eV apart", "barriers_from_first_into_second_eV": {"electron": 1.245, "hole": -0.823}, "stack": {"principal_strains": [[0.0256, 0.0055], [-0.0054, -0.0238]], "spacing_A": 2.601, "rigid_binding_meV_per_A2": 7.81, "rise_of_second_sheet_by_the_dipole_eV": -0.003, "before_relaxing": {"symbols": ["Cu", "S", "S", "W", "S", "S", "Cu", "Cu", "S", "S", "W", "S", "S", "Cu", "Cu", "S", "S", "W", "S", "S", "Cu", "Cu", "S", "S", "W", "S", "S", "Cu", "Cu", "S", "S", "W", "S", "S", "Cu", "H", "Si", "Si", "H", "H", "Si", "Si", "H", "H", "Si", "Si", "H", "H", "Si", "Si", "H", "H", "Si", "Si", "H", "H", "Si", "Si", "H", "H", "Si", "Si", "H", "H", "Si", "Si", "H", "H", "Si", "Si", "H", "H", "Si", "Si", "H", "H", "Si", "Si", "H", "H", "Si", "Si", "H"], "cell": [[7.671375, 0.0, 0.0], [-3.835688, 19.562341, 0.0], [0.0, 0.0, 23.072013]], "positions": [[-1.917844, 13.693639, 8.29116], [-0.0, 13.781088, 7.0], [-2.003577, 11.737404, 9.58232], [-1e-06, 15.649873, 8.29116], [2.003576, 11.737404, 9.58232], [-0.0, 9.693721, 7.0], [1.917843, 13.693639, 8.29116], [1.917843, 9.78117, 8.29116], [3.835687, 9.868619, 7.0], [1.832111, 7.824936, 9.58232], [3.835687, 11.737404, 8.29116], [5.839264, 7.824936, 9.58232], [3.835687, 5.781253, 7.0], [-1.917844, 9.78117, 8.29116], [5.753531, 5.868702, 8.29116], [-0.0, 5.956151, 7.0], [5.667798, 3.912468, 9.58232], [-0.0, 7.824936, 8.29116], [2.003577, 3.912468, 9.58232], [-0.0, 1.868785, 7.0], [1.917844, 5.868702, 8.29116], [1.917844, 1.956234, 8.29116], [3.835688, 2.043683, 7.0], [1.832111, 0.0, 9.58232], [3.835687, 3.912468, 8.29116], [5.839264, 0.0, 9.58232], [-1e-06, 17.518658, 7.0], [5.753531, 1.956234, 8.29116], [1.917843, 17.606107, 8.29116], [3.835687, 17.693556, 7.0], [1.83211, 15.649873, 9.58232], [0.0, 0.0, 8.29116], [-1.832111, 15.649873, 9.58232], [3.835687, 13.606189, 7.0], [-1.917844, 17.606107, 8.29116], [-1.607844, 16.471951, 16.072013], [-1.607844, 16.471951, 14.580406], [0.309999, 15.385154, 13.854927], [0.309999, 15.385154, 12.36332], [2.227843, 16.471951, 16.072013], [2.227843, 16.471951, 14.580406], [4.145687, 15.385154, 13.854927], [4.145687, 15.385154, 12.36332], [0.31, 13.211561, 16.072013], [0.31, 13.211561, 14.580406], [2.227843, 12.124764, 13.854927], [2.227843, 12.124764, 12.36332], [4.145687, 13.211561, 16.072013], [4.145687, 13.211561, 14.580406], [-1.607844, 12.124764, 13.854927], [-1.607844, 12.124764, 12.36332], [-1.607844, 9.95117, 16.072013], [-1.607844, 9.95117, 14.580406], [0.31, 8.864374, 13.854927], [0.31, 8.864374, 12.36332], [2.227843, 9.95117, 16.072013], [2.227843, 9.95117, 14.580406], [4.145687, 8.864374, 13.854927], [4.145687, 8.864374, 12.36332], [0.31, 6.69078, 16.072013], [0.31, 6.69078, 14.580406], [2.227843, 5.603984, 13.854927], [2.227843, 5.603984, 12.36332], [4.145687, 6.69078, 16.072013], [4.145687, 6.69078, 14.580406], [6.063531, 5.603984, 13.854927], [6.063531, 5.603984, 12.36332], [2.227844, 3.43039, 16.072013], [2.227844, 3.43039, 14.580406], [4.145687, 2.343594, 13.854927], [4.145687, 2.343594, 12.36332], [6.063531, 3.43039, 16.072013], [6.063531, 3.43039, 14.580406], [0.31, 2.343594, 13.854927], [0.31, 2.343594, 12.36332], [0.31, 0.17, 16.072013], [0.31, 0.17, 14.580406], [-1.607845, 18.645545, 13.854927], [-1.607845, 18.645545, 12.36332], [4.145688, 0.17, 16.072013], [4.145688, 0.17, 14.580406], [2.227843, 18.645545, 13.854927], [2.227843, 18.645545, 12.36332]]}, "relaxed": {"symbols": ["Cu", "S", "S", "W", "S", "S", "Cu", "Cu", "S", "S", "W", "S", "S", "Cu", "Cu", "S", "S", "W", "S", "S", "Cu", "Cu", "S", "S", "W", "S", "S", "Cu", "Cu", "S", "S", "W", "S", "S", "Cu", "H", "Si", "Si", "H", "H", "Si", "Si", "H", "H", "Si", "Si", "H", "H", "Si", "Si", "H", "H", "Si", "Si", "H", "H", "Si", "Si", "H", "H", "Si", "Si", "H", "H", "Si", "Si", "H", "H", "Si", "Si", "H", "H", "Si", "Si", "H", "H", "Si", "Si", "H", "H", "Si", "Si", "H"], "cell": [[7.671375, 0.0, 0.0], [-3.835688, 19.562341, 0.0], [0.0, 0.0, 22.893867]], "positions": [[-1.914125, 13.691331, 8.293986], [-0.000565, 13.813537, 7.003594], [-2.009213, 11.731489, 9.544401], [0.002306, 15.650406, 8.275723], [1.997906, 11.731963, 9.539414], [-0.000218, 9.660135, 7.00519], [1.919386, 13.695336, 8.293036], [1.917099, 9.778122, 8.292468], [3.835111, 9.895015, 7.0], [1.829462, 7.824834, 9.562522], [3.832385, 11.735603, 8.26596], [5.846528, 7.825907, 9.565201], [3.835832, 5.748442, 7.005554], [5.75336, 9.778089, 8.29378], [5.750234, 5.871811, 8.296444], [-0.001234, 5.987035, 7.005875], [5.662729, 3.911637, 9.56109], [0.001198, 7.823567, 8.278881], [2.006591, 3.911384, 9.561442], [-0.003332, 1.838615, 7.002005], [1.91644, 5.868212, 8.296285], [1.913842, 1.96058, 8.290196], [3.833086, 2.076039, 7.003388], [1.829434, 0.006934, 9.553154], [3.834832, 3.91183, 8.278438], [5.837017, 0.006062, 9.550097], [0.00212, 17.487841, 7.004355], [5.750968, 1.957192, 8.290094], [1.921714, 17.603627, 8.292834], [3.83882, 17.725906, 7.00552], [1.830434, 15.649073, 9.5601], [-0.00111, 0.002742, 8.275568], [-1.821336, 15.648879, 9.563924], [3.837302, 13.577966, 7.002298], [-1.91562, 17.607061, 8.294396], [-1.608914, 16.468213, 15.891052], [-1.60702, 16.463962, 14.399612], [0.310026, 15.390628, 13.647828], [0.307421, 15.386414, 12.155355], [2.227902, 16.467986, 15.891451], [2.227677, 16.464044, 14.400051], [4.145924, 15.391193, 13.648333], [4.142858, 15.386184, 12.155911], [0.31039, 13.210678, 15.893867], [0.311821, 13.206578, 14.403492], [2.229343, 12.133607, 13.657976], [2.230998, 12.131055, 12.16785], [4.146578, 13.210061, 15.891909], [4.147544, 13.20605, 14.401304], [-1.60508, 12.133688, 13.657878], [-1.60437, 12.131373, 12.168127], [-1.60877, 9.947466, 15.890276], [-1.609463, 9.945598, 14.398772], [0.307718, 8.872665, 13.645693], [0.3081, 8.868252, 12.152434], [2.227933, 9.947277, 15.890401], [2.225777, 9.94559, 14.398924], [4.143525, 8.872708, 13.646119], [4.14374, 8.868894, 12.15271], [0.310094, 6.689037, 15.889079], [0.311, 6.685913, 14.397123], [2.229205, 5.61115, 13.646903], [2.229075, 5.608318, 12.154536], [4.145993, 6.688909, 15.888921], [4.146737, 6.68553, 14.396977], [6.06518, 5.611024, 13.646835], [6.064952, 5.608358, 12.154485], [2.22773, 3.427669, 15.887551], [2.228897, 3.423789, 14.394944], [4.146485, 2.34905, 13.642837], [4.144701, 2.344858, 12.149513], [6.063456, 3.427628, 15.887679], [6.064253, 3.423729, 14.395092], [0.310827, 2.349335, 13.643019], [0.309064, 2.344484, 12.149612], [0.310361, 0.168843, 15.889188], [0.309065, 0.163733, 14.397334], [-1.608123, 18.649615, 13.653777], [-1.605517, 18.641224, 12.162784], [4.145852, 0.169122, 15.890752], [4.144837, 0.163951, 14.399271], [2.226817, 18.649364, 13.653823], [2.229803, 18.64152, 12.162642]]}}, "run_times": ["r²SCAN+rVV10 relaxation of a free sheet in VASP, on 6×6 k-points (7 atoms): 570 s on 16 vCPUs (AMD EPYC).", "r²SCAN and HSE06 bands of a free sheet in VASP, on 10×10 k-points (7 atoms): 1,432 s on 16 vCPUs (AMD EPYC).", "r²SCAN bands of a free sheet with spin–orbit coupling in VASP, on 20×20 k-points (7 atoms): 1,313 s on 16 vCPUs (Intel Xeon).", "r²SCAN+rVV10 relaxation of a free sheet in VASP, on 8×8 k-points (4 atoms): 206 s on 16 vCPUs (AMD EPYC).", "r²SCAN and HSE06 bands of a free sheet in VASP, on 12×12 k-points (4 atoms): 108 s on 16 vCPUs (Intel Xeon).", "r²SCAN bands of a free sheet with spin–orbit coupling in VASP, on 24×24 k-points (4 atoms): 93 s on 16 vCPUs (AMD EPYC).", "r²SCAN+rVV10 search for the stack's spacing in VASP, on 3×2 k-points (83 atoms): 6,335 s on 60 vCPUs (AMD EPYC).", "r²SCAN+rVV10 relaxation of the stack in VASP, on 3×2 k-points (83 atoms): 2,106 s on 60 vCPUs (AMD EPYC).", "r²SCAN+rVV10 energy and dipole of the stack in VASP, on 3×2 k-points (83 atoms): 659 s on 60 vCPUs (Intel Xeon).", "r²SCAN+rVV10 energy and dipole of the stack's lower sheet in VASP, on 3×2 k-points (35 atoms): 1,927 s on 60 vCPUs (AMD EPYC).", "r²SCAN+rVV10 energy and dipole of the stack's upper sheet in VASP, on 3×2 k-points (48 atoms): 1,057 s on 60 vCPUs (AMD EPYC)."]}